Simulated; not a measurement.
{"formula": "Zn4SeS3", "space_group": "P-43m", "property": "a dopant's or impurity's charge states, levels and formation energy", "of": {"defect": "Sn on Se's site"}, "series": ["Guests on Se's site in Zn4SeS3 (P-43m)", "Sn on Se's site in different crystals"], "results": {"r²SCAN": {"method": {"name": "r²SCAN supercell at one k-point, searched from several starting structures in PBEsol, corrected for its size, and set against HSE06's band edges, with the energies of the states that are stable or nearly so from a larger supercell of 96 atoms", "program": "VASP 6.6.1 for the supercells and the alignment of the band edges, and our DFT code for the host's permittivities, gap in HSE06 and competing phases, with our own scripts for the search, the relaxations and the size correction", "known_error": "As it's run here, against 16 measured levels of s and p elements on a site (12 in Si or Ge), this method was 0.09 eV off on average, or 7% of the gap (34% at worst), where guessing mid-gap is 31% off. That passed our mark. It gave no value for 2 more. The tests of the method as it's run here weren't blind: the calculation, and our rules for which values count, were refined after results on those cases had been seen, though nothing was fitted to them. Formation energies were checked only for 8 interstitial 3d metals in Si, and were 0.43 eV (16%) from measured ones on average, and mostly too low.", "formation_energies": "They are VASP's, all raised by 0.01 eV, which is our DFT code's difference from it on single points at a charge of 0, each with its own elements. That is because VASP's PAW files here are lighter."}, "values": {"host_band_gap_in_HSE06_eV": 3.03, "stable_charges": [4, 1, 0, -1, -2], "further_charges_may_be_stable": true, "transition_levels": [{"charges": "+4/+1", "above_valence_band_eV": 0.66, "below_conduction_band_eV": 2.38}, {"charges": "+1/0", "above_valence_band_eV": 1.43, "below_conduction_band_eV": 1.6}, {"charges": "0/-1", "above_valence_band_eV": 2.06, "below_conduction_band_eV": 0.97}, {"charges": "-1/-2", "above_valence_band_eV": 2.72, "below_conduction_band_eV": 0.31}], "formation_energy_with_fermi_level_at_valence_band_top_eV": {"+4": -0.56, "+3": 0.49, "+2": 0.97, "+1": 1.42, "0": 2.85, "-1": 4.91, "-2": 7.63}, "formation_energy_with_fermi_level_in_mid_gap_eV": 2.85, "growth_for_these_energies": {"favours_the_defect": "most", "chemical_potentials_from_elements_at_0_K_eV": {"Sn": 0.0, "Se": -1.7}, "in_equilibrium_with": ["the phases into which the crystal would decompose, in its place", "elemental Sn", "elemental Zn", "solid ZnSe from the Materials Project"]}, "unpaired_electrons": {"+4": 0, "+1": 3, "0": 2, "-1": 1, "-2": 0}}, "bader_charges": {"method": "Bader's partition of r²SCAN's density in our DFT code, on VASP's structures and spins, in units of e. They are usually much smaller than formal charges.", "by_the_cell's_charge": {"+4": {"guest": 1.06, "atom_that_it_replaces": -0.84, "nearest_neighbours": [{"element": "S", "count": 3, "mean_charge": -0.95, "in_the_perfect_crystal": -0.97}]}, "+1": {"guest": 0.06, "atom_that_it_replaces": -0.84, "nearest_neighbours": [{"element": "Zn", "count": 4, "mean_charge": 0.79, "in_the_perfect_crystal": 0.93}]}, "0": {"guest": -0.13, "atom_that_it_replaces": -0.84, "nearest_neighbours": [{"element": "Zn", "count": 4, "mean_charge": 0.73, "in_the_perfect_crystal": 0.93}]}, "−1": {"guest": -0.27, "atom_that_it_replaces": -0.84, "nearest_neighbours": [{"element": "Zn", "count": 4, "mean_charge": 0.66, "in_the_perfect_crystal": 0.93}]}, "−2": {"guest": -0.35, "atom_that_it_replaces": -0.84, "nearest_neighbours": [{"element": "Zn", "count": 4, "mean_charge": 0.57, "in_the_perfect_crystal": 0.93}]}}}, "second_code": {"method": "Our DFT code repeated the stable states in r²SCAN as single points on VASP's structures and spins, with its own PAW files and its own energies of the elements. It then searched each for a lower electronic state, with the spin free and the atoms held. The structures, the band edges, any change in a larger supercell and any hydrogen-like estimate are taken from the first calculation, so those aren't checked.", "levels_above_valence_band": {"(+4/+1)": {"VASP_eV": 0.66, "dft_eV": 0.68, "difference_as_percent_of_the_gap": 0.8}, "(+1/0)": {"VASP_eV": 1.43, "dft_eV": 1.44, "difference_as_percent_of_the_gap": 0.3}, "(0/−1)": {"VASP_eV": 2.06, "dft_eV": 2.06, "difference_as_percent_of_the_gap": -0.1}, "(−1/−2)": {"VASP_eV": 2.72, "dft_eV": 2.71, "difference_as_percent_of_the_gap": -0.2}}, "formation_energy_from_the_elements_in_mid_gap": {"VASP_eV": 4.54, "dft_eV": 4.55, "difference_as_percent": 0.1}, "search_by_charge": {"+4": "It found no state more than 0.05 eV lower.", "+1": "It found no state more than 0.05 eV lower.", "0": "It found no state more than 0.05 eV lower.", "−1": "It found no state more than 0.05 eV lower.", "−2": "It found no state more than 0.05 eV lower."}}, "g0w0": {"method": "Our DFT code ran G₀W₀ from r²SCAN, without spin–orbit coupling, on the host's own cell, with a k-mesh of 3×3×3, and on the defect's closed shells, with the supercell's 48 sites and one k-point. A closed shell's quasiparticle gives the level with the atoms held, and our own code corrects that for the cell's size, taking its charge as a point. VASP's energy of the relaxation that follows is added where an electron leaves, and subtracted where one arrives. A level that takes several electrons at once is the mean of its steps. These levels weren't converged in the cell's size or checked against measurements, and a d or f level can depend strongly on the functional from which G₀W₀ starts.", "host's_gap_eV": 3.4, "levels": {"(−1/−2)": {"r²SCAN's_level_as_percent_of_HSE06's_gap": 90, "G₀W₀'s_level_above_its_valence_band_eV": 2.99, "as_percent_of_its_gap": 88, "steps": [{"from_charge": -2, "to_charge": -1, "G₀W₀'s_level_with_the_atoms_held_eV": 2.54, "r²SCAN's_relaxation_energy_eV": 0.43, "change_in_a_larger_supercell_eV": 0.01}]}}}}, "HSE06": {"method": {"name": "HSE06 supercell at one k-point, with the atoms relaxed from where r²SCAN left them after a search in PBEsol, and corrected for its size, with r²SCAN's changes of energy in a larger supercell of 96 atoms", "program": "Our DFT code, after the semilocal runs in VASP 6.6.1, with our own scripts for the search, the relaxations and the size correction", "known_error": "As it's run here, against 18 measured levels of s and p elements on a site (13 in Si or Ge), this method was 0.08 eV off on average, or 9% of the gap (36% at worst), and mostly too high, where guessing mid-gap is 32% off. That passed our mark. The tests of the method as it's run here weren't blind: the calculation, and our rules for which values count, were refined after results on those cases had been seen, though nothing was fitted to them."}, "values": {"host_band_gap_eV": 3.03, "stable_charges": [4, 1, 0, -1, -2], "further_charges_may_be_stable": true, "transition_levels": [{"charges": "+4/+1", "above_valence_band_eV": 0.78, "below_conduction_band_eV": 2.25}, {"charges": "+1/0", "above_valence_band_eV": 1.47, "below_conduction_band_eV": 1.56}, {"charges": "0/-1", "above_valence_band_eV": 2.09, "below_conduction_band_eV": 0.94}, {"charges": "-1/-2", "above_valence_band_eV": 2.73, "below_conduction_band_eV": 0.3}], "capture_of_a_carrier": {"charge_before": 1, "captures": "electron", "zero_phonon_line_eV": 1.56, "relaxation_energy_eV": 0.53, "mean_phonon_energy_meV": 23, "huang_rhys_factor": 22.9, "classical_barrier_to_nonradiative_capture_eV": 0.51, "emission_peak_if_radiative_eV": 1.03, "emission_width_at_300_K_eV": 0.4}}}, "DD-RSH-CAM": {"method": {"name": "DD-RSH-CAM supercell at one k-point, with the atoms relaxed from where r²SCAN left them after a search in PBEsol, and corrected for its size, with r²SCAN's changes of energy in a larger supercell of 96 atoms", "program": "Our DFT code, after the semilocal runs in VASP 6.6.1, with our own scripts for the search, the relaxations and the size correction", "known_error": "As it's run here, against 16 measured levels of s and p elements on a site (13 in Si or Ge), this method was 0.10 eV off on average, or 10% of the gap (42% at worst), and mostly too high, where guessing mid-gap is 31% off. That passed our mark. It gave no value for 2 more. The tests of the method as it's run here weren't blind: the calculation, and our rules for which values count, were refined after results on those cases had been seen, though nothing was fitted to them."}, "values": {"host_band_gap_eV": 3.71, "stable_charges": [4, 1, 0, -1, -2], "further_charges_may_be_stable": true, "transition_levels": [{"charges": "+4/+1", "above_valence_band_eV": 1.23, "below_conduction_band_eV": 2.47}, {"charges": "+1/0", "above_valence_band_eV": 1.89, "below_conduction_band_eV": 1.81}, {"charges": "0/-1", "above_valence_band_eV": 2.55, "below_conduction_band_eV": 1.16}, {"charges": "-1/-2", "above_valence_band_eV": 3.21, "below_conduction_band_eV": 0.5}]}}}, "formation_energy_from_the_elements_in_mid_gap": {"about": "The guest comes from its element at 0 K, and any atom that it replaces returns to its own, so no compound limits their chemical potentials. The Fermi level is in the middle of HSE06's gap, and each method has its own lowest charge there. The elements have r²SCAN's structures and magnetic orders in each method, but for weak moments and moves worth under 0.05 eV, and any change that r²SCAN found in a larger supercell is added in each. Unless it's noted otherwise, the r²SCAN and rev-vdW-DF2 values are VASP's, shifted by our DFT code's difference from it on single points in r²SCAN. The HSE06 value comes from the same code and supercells as its levels, with no dispersion forces. The rev-vdW-DF2 value comes from single points in VASP on r²SCAN's structures and spins, at each charge within 0.5 eV of the lowest in r²SCAN. HSE06's and rev-vdW-DF2's formation energies haven't been checked against measurements.", "r²SCAN": {"program": "VASP, shifted towards our DFT code", "charge": 0, "energy_eV": 4.55}, "HSE06": {"program": "our DFT code", "charge": 0, "energy_eV": 4.81, "by_charge_with_fermi_level_at_valence_band_top_eV": {"+4": 0.99, "+1": 3.33, "0": 4.81, "−1": 6.9, "−2": 9.63}}, "rev-vdW-DF2": {"program": "VASP, shifted towards our DFT code", "charge": 0, "energy_eV": 4.21}, "agreement": {"on_the_sign": "they agree", "spread_eV": 0.6, "spread_as_percent_of_the_mean_size": 13}}, "explaining_quantities": {"about": "These are for the first supercell, and the charges that came out stable, except those whose energy is only an estimate. Each functional relaxes from the last one's structure, and stops once it's predicted to gain under 8 meV more (16 in r²SCAN, after its first step), so distances may be a few hundredths of an Å off its own minimum, or still the last one's. One k-point can split bonds that should be equal, by as much as 6% for a soft centre in a narrow gap, and so a splitting of that size doesn't show a real distortion. A guest's move off its site may be false too. Orbitals are Kohn–Sham ones at the supercell's one k-point, which misses the band edges, and count from that functional's own valence-band top with no correction for the cell's charge, so they aren't transition levels. The nearest atoms needn't all be bonded.", "host_band_edges_on_r²SCAN's_structure_with_the_mean_potentials_aligned": {"r²SCAN": {"valence_band_top_eV": 0.0, "conduction_band_bottom_eV": 2.4}, "HSE06": {"valence_band_top_eV": -0.42, "conduction_band_bottom_eV": 2.62}}, "host_static_permittivity_in_r²SCAN_principal_values": [8.8, 8.8, 8.8], "r²SCAN": {"moments_and_shares": "within VASP's atomic spheres", "nearest_atoms_of_the_replaced_atom_Å": {"Zn": [2.42, 2.42, 2.42, 2.42]}, "by_charge": {"+4": {"nearest_atoms_Å": {"S": [2.53, 2.64, 2.66], "Zn": [3.26]}, "guest_off_its_site_Å": 1.74, "largest_move_of_a_host_atom_Å": 2.72, "the_cell's_moment_μB": 0, "highest_filled_orbital": {"eV": -0.5, "percent_on_the_guest": 1}, "lowest_empty_orbital": {"eV": 2.74, "percent_on_the_guest": 35}}, "+1": {"no_atom_moved_in_this_functional": true, "nearest_atoms_Å": {"Zn": [2.67, 2.67, 2.67, 2.67]}, "guest_off_its_site_Å": 0.01, "largest_move_of_a_host_atom_Å": 0.25, "the_cell's_moment_μB": 3, "moment_on_the_guest_μB": 0.86, "highest_filled_orbital": {"eV": 0.34, "percent_on_the_guest": 38}, "lowest_empty_orbital": {"eV": 1.39, "percent_on_the_guest": 42}}, "0": {"no_atom_moved_in_this_functional": true, "nearest_atoms_Å": {"Zn": [2.55, 2.56, 2.58, 2.59]}, "guest_off_its_site_Å": 0.01, "largest_move_of_a_host_atom_Å": 0.21, "the_cell's_moment_μB": 2, "moment_on_the_guest_μB": 0.56, "highest_filled_orbital": {"eV": 0.95, "percent_on_the_guest": 38}, "lowest_empty_orbital": {"eV": 1.64, "percent_on_the_guest": 39}}, "-1": {"no_atom_moved_in_this_functional": true, "nearest_atoms_Å": {"Zn": [2.49, 2.5, 2.5, 2.5]}, "guest_off_its_site_Å": 0.01, "largest_move_of_a_host_atom_Å": 0.17, "the_cell's_moment_μB": 1, "moment_on_the_guest_μB": 0.28, "highest_filled_orbital": {"eV": 1.28, "percent_on_the_guest": 37}, "lowest_empty_orbital": {"eV": 1.95, "percent_on_the_guest": 38}}, "-2": {"nearest_atoms_Å": {"Zn": [2.43, 2.43, 2.43, 2.43]}, "guest_off_its_site_Å": 0.01, "largest_move_of_a_host_atom_Å": 0.11, "the_cell's_moment_μB": 0, "highest_filled_orbital": {"eV": 1.59, "percent_on_the_guest": 36}, "lowest_empty_orbital": {"eV": 3.84, "percent_on_the_guest": 1}}}}, "HSE06": {"moments_and_shares": "Hirshfeld's and Voronoi's, in our DFT code", "nearest_atoms_of_the_replaced_atom_Å": {"Zn": [2.42, 2.42, 2.42, 2.42]}, "by_charge": {"+4": {"nearest_atoms_Å": {"S": [2.54, 2.63, 2.65], "Zn": [3.27]}, "guest_off_its_site_Å": 1.71, "largest_move_of_a_host_atom_Å": 2.7, "the_cell's_moment_μB": 0, "highest_filled_orbital": {"eV": -0.52, "percent_on_the_guest": 5}, "lowest_empty_orbital": {"eV": 3.34, "percent_on_the_guest": 31}}, "+1": {"nearest_atoms_Å": {"Zn": [2.71, 2.71, 2.71, 2.71]}, "guest_off_its_site_Å": 0.0, "largest_move_of_a_host_atom_Å": 0.28, "the_cell's_moment_μB": 3, "moment_on_the_guest_μB": 1.37, "highest_filled_orbital": {"eV": 0.53, "percent_on_the_guest": 37}, "lowest_empty_orbital": {"eV": 2.14, "percent_on_the_guest": 38}}, "0": {"nearest_atoms_Å": {"Zn": [2.56, 2.57, 2.6, 2.61]}, "guest_off_its_site_Å": 0.02, "largest_move_of_a_host_atom_Å": 0.23, "the_cell's_moment_μB": 2, "moment_on_the_guest_μB": 0.85, "highest_filled_orbital": {"eV": 1.18, "percent_on_the_guest": 33}, "lowest_empty_orbital": {"eV": 2.34, "percent_on_the_guest": 34}}, "-1": {"nearest_atoms_Å": {"Zn": [2.5, 2.5, 2.5, 2.51]}, "guest_off_its_site_Å": 0.01, "largest_move_of_a_host_atom_Å": 0.18, "the_cell's_moment_μB": 1, "moment_on_the_guest_μB": 0.41, "highest_filled_orbital": {"eV": 1.46, "percent_on_the_guest": 31}, "lowest_empty_orbital": {"eV": 2.61, "percent_on_the_guest": 33}}, "-2": {"nearest_atoms_Å": {"Zn": [2.45, 2.46, 2.46, 2.46]}, "guest_off_its_site_Å": 0.02, "largest_move_of_a_host_atom_Å": 0.12, "the_cell's_moment_μB": 0, "highest_filled_orbital": {"eV": 1.84, "percent_on_the_guest": 31}, "lowest_empty_orbital": {"eV": 4.5, "percent_on_the_guest": 0}}}}, "DD-RSH-CAM": {"moments_and_shares": "Hirshfeld's and Voronoi's, in our DFT code", "nearest_atoms_of_the_replaced_atom_Å": {"Zn": [2.42, 2.42, 2.42, 2.42]}, "by_charge": {"+4": {"nearest_atoms_Å": {"S": [2.53, 2.64, 2.64], "Zn": [3.27]}, "guest_off_its_site_Å": 1.7, "largest_move_of_a_host_atom_Å": 2.71, "the_cell's_moment_μB": 0, "highest_filled_orbital": {"eV": -0.48, "percent_on_the_guest": 7}, "lowest_empty_orbital": {"eV": 3.86, "percent_on_the_guest": 31}}, "+1": {"nearest_atoms_Å": {"Zn": [2.72, 2.72, 2.72, 2.73]}, "guest_off_its_site_Å": 0.0, "largest_move_of_a_host_atom_Å": 0.3, "the_cell's_moment_μB": 3, "moment_on_the_guest_μB": 1.42, "highest_filled_orbital": {"eV": 0.67, "percent_on_the_guest": 39}, "lowest_empty_orbital": {"eV": 2.79, "percent_on_the_guest": 39}}, "0": {"nearest_atoms_Å": {"Zn": [2.58, 2.6, 2.62, 2.63]}, "guest_off_its_site_Å": 0.02, "largest_move_of_a_host_atom_Å": 0.25, "the_cell's_moment_μB": 2, "moment_on_the_guest_μB": 0.89, "highest_filled_orbital": {"eV": 1.41, "percent_on_the_guest": 35}, "lowest_empty_orbital": {"eV": 3.02, "percent_on_the_guest": 36}}, "-1": {"nearest_atoms_Å": {"Zn": [2.51, 2.52, 2.52, 2.53]}, "guest_off_its_site_Å": 0.01, "largest_move_of_a_host_atom_Å": 0.2, "the_cell's_moment_μB": 1, "moment_on_the_guest_μB": 0.43, "highest_filled_orbital": {"eV": 1.72, "percent_on_the_guest": 33}, "lowest_empty_orbital": {"eV": 3.32, "percent_on_the_guest": 35}}, "-2": {"nearest_atoms_Å": {"Zn": [2.45, 2.45, 2.45, 2.45]}, "guest_off_its_site_Å": 0.02, "largest_move_of_a_host_atom_Å": 0.13, "the_cell's_moment_μB": 0, "highest_filled_orbital": {"eV": 2.06, "percent_on_the_guest": 32}, "lowest_empty_orbital": {"eV": 5.12, "percent_on_the_guest": 0}}}}}, "structure": {"host": {"relaxed_in": "r²SCAN", "relaxed_by": "our DFT code", "cell": {"a": 5.459}, "sites": [["Zn", "4e", 0.2564, 0.2564, 0.2564], ["Se", "1a", 0, 0, 0], ["S", "3c", 0, 0.5, 0.5]], "starting_structure": "an ordered model of a disordered alloy, made by putting other elements into a structure from the Materials Project or the Crystallography Open Database and relaxing it with the learned potential PET-OMat"}, "defect_in_r²SCAN": {"supercell_vectors_Å": [[-5.459, -5.459, 5.459], [-5.459, 5.459, 5.459], [-5.459, 0.0, -10.918]], "the_16_nearest_atoms_from_the_guest_by_charge_Å": {"+4": [["S", -1.65, 1.68, 0.93], ["S", -1.63, -1.01, -1.81], ["S", 1.06, 1.64, -1.8], ["Zn", -0.31, 0.36, -3.23], ["Zn", -0.5, -2.61, 2.54], ["Zn", 2.7, 0.61, 2.5], ["Zn", -0.3, 3.05, 2.29], ["Zn", -3.04, 0.38, 2.31], ["Zn", 2.74, -2.64, -0.72], ["Zn", -3.11, -2.51, -0.45], ["Zn", 2.54, 3.12, -0.43], ["S", -1.65, -0.99, 3.62], ["Zn", -0.31, -2.56, -3.21], ["S", 1.05, 1.67, 3.61], ["Zn", 2.62, 0.36, -3.18], ["S", -1.62, -3.7, 0.88]], "+1": [["Zn", -1.55, 1.54, -1.54], ["Zn", 1.55, 1.54, 1.54], ["Zn", 1.53, -1.56, -1.54], ["Zn", -1.53, -1.56, 1.54], ["S", 2.75, 0.0, -2.74], ["S", -2.75, 0.0, 2.74], ["S", 0.01, 2.75, -2.75], ["S", -0.01, 2.75, 2.75], ["S", 2.76, 2.75, -0.01], ["S", -2.76, 2.75, 0.01], ["S", -2.76, -0.02, -2.75], ["S", -0.02, -2.76, -2.75], ["S", 2.76, -0.01, 2.75], ["S", 0.02, -2.76, 2.75], ["S", -2.76, -2.76, -0.01], ["S", 2.76, -2.76, 0.01]], "0": [["Zn", 1.6, -1.4, -1.41], ["Zn", -1.6, -1.4, 1.43], ["Zn", -1.61, 1.44, -1.41], ["Zn", 1.6, 1.45, 1.43], ["S", 0.0, -2.68, -2.68], ["S", 0.0, -2.68, 2.69], ["S", -0.04, 2.71, -2.69], ["S", 0.04, 2.71, 2.7], ["S", -2.8, -0.01, -2.77], ["S", 2.8, -0.01, 2.77], ["S", -2.81, -2.77, 0.0], ["S", 2.8, 2.79, -0.03], ["S", 2.82, -2.78, 0.0], ["S", 2.82, 0.02, -2.78], ["S", -2.82, 0.02, 2.78], ["S", -2.81, 2.79, 0.04]], "-1": [["Zn", 1.5, 1.31, 1.49], ["Zn", -1.48, -1.33, 1.5], ["Zn", 1.5, -1.33, -1.49], ["Zn", -1.49, 1.31, -1.51], ["S", 0.03, 2.73, 2.74], ["S", 2.75, 2.73, 0.02], ["S", -2.75, 2.73, -0.03], ["S", -2.75, -2.74, 0.0], ["S", 0.01, -2.74, -2.75], ["S", 0.0, -2.75, 2.75], ["S", -0.02, 2.73, -2.76], ["S", 2.76, -2.74, -0.02], ["S", -2.84, 0.01, 2.81], ["S", 2.84, 0.01, -2.82], ["S", 2.83, -0.04, 2.83], ["S", -2.83, -0.04, -2.85]], "-2": [["Zn", 1.39, -1.42, -1.4], ["Zn", -1.4, -1.42, 1.39], ["Zn", 1.4, 1.41, 1.4], ["Zn", -1.4, 1.41, -1.41], ["S", -2.78, -0.01, 2.77], ["S", 2.77, -0.01, -2.77], ["S", 2.78, 2.8, 0.01], ["S", -2.78, 2.8, -0.02], ["S", 0.02, 2.8, 2.78], ["S", -0.02, 2.81, -2.78], ["S", 2.79, 0.01, 2.8], ["S", 2.8, -2.8, 0.0], ["S", -2.79, 0.01, -2.81], ["S", -2.8, -2.8, 0.0], ["S", 0.0, -2.81, 2.8], ["S", 0.0, -2.81, -2.8]]}}}, "notes": {"on all the methods": ["Charges from +4 to −2 were calculated, in a supercell of 48 atoms whose images lie 9.5 Å apart. There, at one mean-value k-point, away from Γ, VASP relaxed 111 defect structures with PBEsol, and then, with r²SCAN, the best at each charge that the defect held. A relaxation stops, often at its first step in the second functional, once it is predicted to gain under 4 meV more in the first or 8 meV in the second (16 after its first step), and that gain is counted. One that runs out of steps may have up to 50 meV left. The size correction (after Kumagai and Oba) uses a static permittivity of 8.8. Of the structures in PBEsol, 68 began from random distortions, at charges of +4, +3, +2, +1, 0, −1 and −2, and one of these came to no usable end. Where PBEsol left other forms near the best there, the lowest few were relaxed in r²SCAN too. Last, ten in PBEsol began from the best structure of a nearby charge. That stage, with its finds carried to nearby charges, lowered the first supercell's own state by 1.01 eV at +4 and 0.21 eV at +3.", "At a charge of +4 at least one starting structure didn't settle, or moved atoms too far out for this cell, and is left out.", "No charge more positive than +4 was calculated, though it may reach one, so a level may be missing, and the formation energy too high.", "Only the nearest neighbours are listed, so longer bonds may be left out.", "Every value leaves out spin–orbit coupling, which in r²SCAN narrows the host's gap by 0.05 eV (2%).", "The host was relaxed with its symmetry kept. On a coarser k-mesh that both codes took, VASP's gap with the supercell's PAW files differs from our DFT code's in HSE06 by −0.020 eV (−0.7%), and in DD-RSH-CAM by −0.018 eV (−0.5%).", "DD-RSH-CAM's share of exact exchange comes from the electronic permittivity in r²SCAN, and wasn't made self-consistent. Fitted to the screening in the random-phase approximation on r²SCAN's bands, its inverse range is 1.28 Å⁻¹.", "The search can still miss a lower structure. In 91 settled defects of a random sample, twelve further random starting structures at each charge that they held lowered the least energy at some Fermi level by over 0.1 eV in 11, in r²SCAN's first supercell. The median of those falls was 0.4 eV (17% of the gap), and the largest 1.9 eV. Counting unstable charges too, 27 of 424 states fell by over 0.1 eV. This record's values include no such further random structures.", "At a charge of +3, the stage with random starts replaced the search's earlier state, for a gain of under 0.5 eV. That earlier state didn't go on to any larger supercell or hybrid, where it could be the lower. ", "To scale any error here, 0.1 eV is 3.3% of this crystal's gap in HSE06. The tests and other runs of ours that the methods' notes cite mostly used earlier builds of the programs."], "on r²SCAN": ["Aligned by the mean electrostatic potential, HSE06's valence-band top lies 0.42 eV below r²SCAN's, and its conduction-band bottom 0.22 eV above r²SCAN's, whose gap is 2.40 eV with the supercell's settings. Unless it is said below, a deep level stays put while those edges move, so its depth changes by that edge's shift.", "With r²SCAN, VASP also relaxed the states that are stable or nearly so in a larger supercell, of 96 atoms whose images lie 13.4 Å apart, and corrected them likewise. That changed their energies by +0.41 eV at +4, +0.27 eV at +3, −0.03 eV at +2, −0.06 eV at +1, −0.03 eV at 0, 0.00 eV at −1, 0.00 eV at −1 with the hole trapped and +0.02 eV at −2. The results include those changes, while the structures and the relaxation that follows a capture are the first cell's. Any other charge takes the change of the nearest one that was repeated without a trapped carrier. Counting from the valence-band top, the first cell alone gave (+4/+1) at 0.82 eV; (+1/0) at 1.40 eV; (0/−1) at 2.03 eV; (−1/−2) at 2.71 eV. A still larger cell might move (+4/+1) by up to as much again, either way.", "The level (+4/+1) takes more than one electron at once (negative U), and there the charge +3 lies 0.39 eV higher and +2 lies 0.21 eV higher.", "At a charge of −2, it has 4 Zn at 2.43 Å, where Se had 4 Zn at 2.42 Å. At a charge of −1, with one unpaired electron and 43% of the atoms' spin on one Sn, it has 4 Zn at 2.50 Å, where Se had 4 Zn at 2.42 Å. At a charge of 0, with two unpaired electrons and 44% of the atoms' spin on one Sn, it has 4 Zn at 2.55 to 2.59 Å, where Se had 4 Zn at 2.42 Å. At a charge of +1, with three unpaired electrons and 47% of the atoms' spin on one Sn, it has 4 Zn at 2.67 Å, where Se had 4 Zn at 2.42 Å. At a charge of +4, it has 3 S at 2.53 to 2.66 Å, where Se had 4 Zn at 2.42 Å (of which 4 Zn are now 3.26 to 3.87 Å away), and lies 1.7 Å off the site, and one Zn atom has moved 2.7 Å away from the defect's site.", "These energies put the crystal 8 meV per atom above its competing phases of other formulas, which is within the functional's error, so it is taken as level with them, which narrows the chemical potentials' range or fixes them.", "At a charge of +1 the defect can capture an electron from the conduction-band bottom, which frees 1.60 eV. Of that relaxation, 0.12 eV is the correction for the cell's size, mostly for the ions' polarisation beyond it. The motion and its forces are only those within the cell. By the forces that set off that motion, the phonons' mean energy is 23 meV, and so the Huang–Rhys factor is 19. That makes the band 0.23 eV wide at half its height in the cold, and 0.36 eV at 300 K. The two states' parabolas cross 0.79 eV up, which is the classical barrier to capture without light. Any error in HSE06's gap passes into these energies. Stiff modes rule the phonons' mean energy, so the Huang–Rhys factor is a lower bound. In our tests of an earlier version of this method in GaN, emission peaks were 0.15 to 0.9 eV too low, or 4 to 26% of its gap.", "With the Fermi level less than 0.14 eV above the valence-band top its energy is below zero, so it would form until it had pushed the Fermi level back.", "The size correction reaches 2.8 eV in the first supercell, so the energy at a charge of +4 and +3 is less sure. HSE06 often makes so wide a gap too narrow, by a few tenths of an eV or, in the widest, by over 2 eV, so levels may lie further from one edge or both than is given, and one just inside the true gap may be missed. The edges' error also passes into the formation energies of charged states, and of those with a shallow or localised carrier.", "The chemical potentials rest on energies at 0 K in r²SCAN, by our DFT code, of the elements, the host and any competing phases, each relaxed within its symmetry and searched for lower magnetic states in small cells. Those phases were picked from lists of known and predicted crystals by earlier calculations and learned potentials' estimates, so one may have been missed. Unmeasured cells that seem to be only the host with a little of the guest weren't counted."], "on HSE06": ["Our DFT code then relaxed the perfect cell and eight of the defect's structures in HSE06, on the same lattice. The perfect cell's atoms hardly moved. The valence-band top and the gap of 3.03 eV are HSE06's by our DFT code for the crystal's own cell, whose atoms were relaxed likewise, but on a k-mesh and with its symmetry kept. That hardly changed the gap.", "At each structure's end our DFT code searched for a lower electronic state, with the net spin free. The atoms were held in that search, so it can miss a state that is lower only once they have moved. For the states that count it found none more than 0.03 eV lower.", "With r²SCAN, VASP also relaxed the states that are stable or nearly so in a larger supercell, of 96 atoms whose images lie 13.4 Å apart, and corrected them likewise. That changed their energies by +0.41 eV at +4, +0.27 eV at +3, −0.03 eV at +2, −0.06 eV at +1, −0.03 eV at 0, 0.00 eV at −1 and +0.02 eV at −2. HSE06 wasn't run in that cell, and its energies at those charges are given the same changes. A still larger cell might move a level by up to as much again, either way. Any other charge takes the change of the nearest one that was repeated without a trapped carrier. Where its own hole is spread and not trapped, that state takes the change of the one without it.", "As the Fermi level rises through the gap, the defect's charge goes from +4 to +1, then 0, then −1, then −2. (+4/+1) lies 0.78 eV above the valence-band top and 2.25 eV below the conduction-band bottom. It takes more than one electron at once (negative U), and there the charge +3 lies 0.31 eV higher and +2 lies 0.30 eV higher. (+1/0) lies 1.47 eV above the valence-band top and 1.56 eV below the conduction-band bottom. (0/−1) lies 2.09 eV above the valence-band top and 0.94 eV below the conduction-band bottom. (−1/−2) lies 2.73 eV above the valence-band top and 0.30 eV below the conduction-band bottom.", "Counting from the valence-band top, the study from r²SCAN's energies, in the same gap, has (+4/+1) at 0.66 eV; (+1/0) at 1.43 eV; (0/−1) at 2.07 eV; (−1/−2) at 2.72 eV.", "At a charge of −2, it has 4 Zn at 2.46 Å, where Se had 4 Zn at 2.42 Å. At a charge of −1, with one unpaired electron and 41% of the atoms' spin on one Sn, it has 4 Zn at 2.50 Å, where Se had 4 Zn at 2.42 Å. At a charge of 0, with two unpaired electrons and 43% of the atoms' spin on one Sn, it has 4 Zn at 2.56 to 2.61 Å, where Se had 4 Zn at 2.42 Å. At a charge of +1, with three unpaired electrons and 46% of the atoms' spin on one Sn, it has 4 Zn at 2.71 Å, where Se had 4 Zn at 2.42 Å. At a charge of +4, it has 3 S at 2.54 to 2.65 Å, where Se had 4 Zn at 2.42 Å (of which 4 Zn are now 3.27 to 3.83 Å away), and lies 1.7 Å off the site, and one Zn atom has moved 2.7 Å away from the defect's site.", "The defect's own relaxation in HSE06 gained 0.01 eV at +4, 0.01 eV at +3, 0.03 eV at +2, 0.01 eV at +1, 0.00 eV at 0, 0.00 eV at −1 and 0.01 eV at −2.", "At a charge of +1 the defect can capture an electron from the conduction-band bottom, which frees 1.56 eV. The atoms then move, by 4.0 amu^½ Å in mass-weighted distance, and give 0.53 eV to phonons, so the emission peaks at 1.03 eV. Of that relaxation, 0.12 eV is the correction for the cell's size, mostly for the ions' polarisation beyond it. The motion and its forces are only those within the cell. By the forces that set off that motion, the phonons' mean energy is 23 meV, and so the Huang–Rhys factor is 23. That makes the band 0.26 eV wide at half its height in the cold, and 0.40 eV at 300 K. The two states' parabolas cross 0.51 eV up, which is the classical barrier to capture without light. Any error in HSE06's gap passes into these energies. Stiff modes rule the phonons' mean energy, so the Huang–Rhys factor is a lower bound. This hybrid's light, as it's calculated here, wasn't checked against measurement.", "HSE06 often makes so wide a gap too narrow, by a few tenths of an eV or, in the widest, by over 2 eV, so levels may lie further from one edge or both than is given, and one just inside the true gap may be missed."], "on DD-RSH-CAM": ["Our DFT code then relaxed the perfect cell and eight of the defect's structures in DD-RSH-CAM, on the same lattice. The perfect cell's atoms hardly moved. The valence-band top and the gap of 3.71 eV are DD-RSH-CAM's by our DFT code for the crystal's own cell, whose atoms were relaxed likewise, but on a k-mesh and with its symmetry kept. That widened the gap by 0.01 eV. DD-RSH-CAM's share of exact exchange falls from 100% at short range to 18% at long range, which is the inverse of the crystal's electronic permittivity, and is half way between at 0.4 Å.", "At each structure's end our DFT code searched for a lower electronic state, with the net spin free. The atoms were held in that search, so it can miss a state that is lower only once they have moved. For the states that count it found none more than 0.03 eV lower.", "With r²SCAN, VASP also relaxed the states that are stable or nearly so in a larger supercell, of 96 atoms whose images lie 13.4 Å apart, and corrected them likewise. That changed their energies by +0.41 eV at +4, +0.27 eV at +3, −0.03 eV at +2, −0.06 eV at +1, −0.03 eV at 0, 0.00 eV at −1 and +0.02 eV at −2. DD-RSH-CAM wasn't run in that cell, and its energies at those charges are given the same changes. A still larger cell might move a level by up to as much again, either way. Any other charge takes the change of the nearest one that was repeated without a trapped carrier. Where its own hole is spread and not trapped, that state takes the change of the one without it.", "As the Fermi level rises through the gap, the defect's charge goes from +4 to +1, then 0, then −1, then −2. (+4/+1) lies 1.23 eV above the valence-band top and 2.47 eV below the conduction-band bottom.", "Counting from the valence-band top, the study from r²SCAN's energies, in HSE06's gap of 3.0 eV, has (+4/+1) at 0.66 eV; (+1/0) at 1.43 eV; (0/−1) at 2.07 eV; (−1/−2) at 2.72 eV. That puts (+4/+1) 2.38 eV, (+1/0) 1.60 eV, (0/−1) 0.97 eV and (−1/−2) 0.31 eV below HSE06's conduction-band bottom.", "At a charge of −2, it has 4 Zn at 2.45 Å, where Se had 4 Zn at 2.42 Å. At a charge of −1, with one unpaired electron and 43% of the atoms' spin on one Sn, it has 4 Zn at 2.52 Å, where Se had 4 Zn at 2.42 Å. At a charge of 0, with two unpaired electrons and 45% of the atoms' spin on one Sn, it has 4 Zn at 2.58 to 2.63 Å, where Se had 4 Zn at 2.42 Å. At a charge of +1, with three unpaired electrons and 47% of the atoms' spin on one Sn, it has 4 Zn at 2.72 Å, where Se had 4 Zn at 2.42 Å. At a charge of +4, it has 3 S at 2.53 to 2.64 Å, where Se had 4 Zn at 2.42 Å (of which 4 Zn are now 3.27 to 3.78 Å away), and lies 1.7 Å off the site, and one Zn atom has moved 2.7 Å away from the defect's site.", "The defect's own relaxation in DD-RSH-CAM gained 0.04 eV at +4, 0.04 eV at +3, 0.05 eV at +2, 0.02 eV at +1, 0.01 eV at 0, 0.01 eV at −1 and 0.02 eV at −2.", "The atoms then move, by 4.2 amu^½ Å in mass-weighted distance, and give 0.49 eV to phonons, so the emission peaks at 1.40 eV. Of that relaxation, 0.13 eV is the correction for the cell's size, mostly for the ions' polarisation beyond it. The motion and its forces are only those within the cell. By the forces that set off that motion, the phonons' mean energy is 24 meV, and so the Huang–Rhys factor is 20. That makes the band 0.26 eV wide at half its height in the cold, and 0.39 eV at 300 K. The two states' parabolas cross 1.0 eV up, which is the classical barrier to capture without light. Any error in DD-RSH-CAM's gap passes into these energies. Stiff modes rule the phonons' mean energy, so the Huang–Rhys factor is a lower bound. This hybrid's light, as it's calculated here, wasn't checked against measurement."]}, "run_times": ["HSE06 single point, with a search for lower states, in our DFT code, 2 runs (48 atoms): 111 to 249 s each on 8 vCPUs (AMD EPYC).", "HSE06 relaxation, with a search for lower states, in our DFT code, 9 runs (48 atoms): 55 to 409 s each on 8 vCPUs (AMD EPYC, Intel Xeon).", "HSE06 band edges of the host in our DFT code (8 atoms): 5 s on 16 vCPUs (AMD EPYC).", "HSE06 relaxation of the host's own cell in our DFT code (8 atoms): 12 s on 8 vCPUs (AMD EPYC).", "HSE06 band edges of the host in our DFT code (8 atoms): 9 s on 8 vCPUs (AMD EPYC).", "DD-RSH-CAM single point, with a search for lower states, in our DFT code, 2 runs (48 atoms): 128 to 329 s each on 8 vCPUs (AMD EPYC, Intel Xeon).", "DD-RSH-CAM relaxation, with a search for lower states, in our DFT code, 9 runs (48 atoms): 63 to 589 s each on 8 vCPUs (AMD EPYC, Intel Xeon).", "DD-RSH-CAM band edges of the host in our DFT code (8 atoms): 8 s on 16 vCPUs (AMD EPYC).", "DD-RSH-CAM relaxation of the host's own cell in our DFT code (8 atoms): 11 s on 8 vCPUs (AMD EPYC).", "DD-RSH-CAM band edges of the host in our DFT code (8 atoms): 12 s on 8 vCPUs (AMD EPYC).", "HSE06 single point of a reference in our DFT code, 2 runs (2 to 3 atoms): 12 to 17 s each on 8 vCPUs (AMD EPYC).", "r²SCAN single point, with a search for lower states, in our DFT code, 6 runs (48 atoms): 29 to 165 s each on 8 vCPUs (AMD EPYC, Intel Xeon).", "r²SCAN single point of a reference in our DFT code, 2 runs (2 to 3 atoms): 3 to 4 s each on 8 vCPUs (AMD EPYC).", "G₀W₀ of the host in our DFT code (8 atoms): 8 s on 16 vCPUs (AMD EPYC).", "G₀W₀ of a doped supercell in our DFT code (48 atoms): 107 s on 16 vCPUs (AMD EPYC)."]}